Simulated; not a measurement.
{"formula": "AgTe2Cl", "space_group": "P2_1/c", "property": "electric field gradients and quadrupole couplings", "method": {"name": "r²SCAN+rVV10", "program": "dft", "known_error": "In our tests on 74 crystals, 83 quadrupole couplings of various elements lay typically 10% from the measured ones, and within 25% four times in five, though small ones can be far off."}, "notes": ["The gradients are for atoms at rest. Vzz is the tensor's principal value of largest size. A coupling is the size of eQVzz/h, for the isotope's tabulated quadrupole moment Q (Stone, IAEA, INDC(NDS)-0833, 2021). A site's number counts its element's sites in the structure's order.", "Spin–orbit coupling is left out, which can move the gradients at and beside Te. In our tests it moved some heavy elements' by next to nothing, and Bi's in Bi₂Se₃ by over half.", "The remaining notes are on the crystal's structure and ground state.", "r²SCAN+rVV10 puts Cu's and Ag's filled d levels too high, so such a compound's gap is typically 0.6 to 1.1 eV too narrow, and can close."], "caution": "The crystal's structure or ground state is in some doubt; see the notes after the results.", "values": {"sites": {"Ag": {"Vzz_1e21_V_per_m2": -1.36, "asymmetry": 0.68}, "Te1": {"Vzz_1e21_V_per_m2": -72.1, "asymmetry": 0.48}, "Te2": {"Vzz_1e21_V_per_m2": -64.8, "asymmetry": 0.54}, "Cl": {"Vzz_1e21_V_per_m2": -6.4, "asymmetry": 0.45, "Vzz_axis": "at 77° to its shortest bond (to Ag)", "isotope": "35Cl", "quadrupole_coupling_size_MHz": 12.6, "highest_NQR_line_MHz": 6.53}}}, "structure": {"cell": {"a": 8.649, "b": 4.799, "c": 12.859, "beta": 118.85}, "sites": [["Ag", "4e", 0.18, 0.1182, 0.2455], ["Te", "4e", 0.2736, -0.0189, 0.6309], ["Te", "4e", 0.442, 0.7186, 0.3604], ["Cl", "4e", 0.1047, 0.1484, 0.8963]], "relaxed_in": "r²SCAN+rVV10", "starting_structure": "a calculated one from the Open Quantum Materials Database"}, "ground_state": {"method": "r²SCAN+rVV10", "program": "dft", "energy_above_hull_meV_per_atom": 0, "magnetic_order": "none"}, "notes_on_the_results": {"notes": ["By Löwdin's projections, Cl's p orbital along the axis of Vzz holds 1.93 electrons, and the two across it 1.85 each on average. These counts move charge from anions to cations, so they compare only between sites with like neighbours, and to about 0.03 electron. In our tests an imbalance of under 0.2 electron followed the gradient poorly.", "The remaining notes are on the crystal's structure and ground state.", "Learned potentials relaxed some other structures of this formula and put them higher, and DFT didn't calculate them, so one may still be lower."]}, "run_times": {"this_property": ["r²SCAN+rVV10 single point with electric field gradients (16 atoms, 80 k-points): 14 s on 16 vCPUs (Intel Xeon).", "r²SCAN+rVV10 single point (16 atoms, 80 k-points): 22 s on 16 vCPUs (Intel Xeon).", "Together these used 9.6 vCPU-minutes."]}}